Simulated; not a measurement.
{"formula": "Ac2AsH3", "space_group": "C2/m", "property": "spin–orbit splittings at the band edges", "method": {"name": "r²SCAN with spin–orbit coupling", "program": "dft", "known_error": "In our tests on 11 semiconductors with no atom heavier than tellurium, r²SCAN's split-off energies were typically 5% under the measured ones (in Carrier and Wei, arXiv:cond-mat/0403409), while its gaps are usually too narrow, and its spin splittings have had only one test against measurement (Sakano et al., arXiv:1205.3005)."}, "notes": ["The bands, and so the gap, were made self-consistent with spin–orbit coupling, with no atom moved.", "The crystal has an inversion, which with time reversal keeps every level twofold, so no band's spins are split.", "Coordinates of k are in the reciprocal axes of the conventional cell.", "The remaining notes are on the crystal's structure and ground state.", "The gap in r²SCAN is typically 20 to 30% too narrow, by our tests."], "values": {"r²SCAN_gap_without_the_coupling_eV": 1.56, "r²SCAN_gap_with_the_coupling_eV": 1.53, "valence_top_at": "near k = (0.01, 0.09, 0)", "conduction_bottom_at": "zone-boundary point k = (1, 0, −0.5)", "valence_spin_splitting_meV": 0, "valence_spin_splitting_coefficient_α_eV_Å": 0, "conduction_spin_splitting_meV": 0, "conduction_spin_splitting_coefficient_α_eV_Å": 0}, "structure": {"cell": {"a": 16.011, "b": 4.194, "c": 7.709, "beta": 115.77}, "sites": [["Ac", "4i", 0.0254, 0, 0.2541], ["Ac", "4i", 0.2891, 0, 0.2874], ["As", "4i", 0.3697, 0, 0.9577], ["H", "4i", 0.0958, 0, 0.6244], ["H", "4i", 0.1949, 0, 0.4822], ["H", "4i", 0.4347, 0, 0.5772]], "relaxed_in": "r²SCAN", "starting_structure": "a calculated one from the Alexandria database"}, "ground_state": {"method": "r²SCAN", "program": "dft", "energy_above_hull_meV_per_atom": 45, "magnetic_order": "none"}, "notes_on_the_results": {"notes": ["Without the coupling, neither edge is a threefold level that lies clear of the other bands, so no split-off energy is given."]}, "run_times": {"this_property": ["r²SCAN+SOC single point with band energies (12 atoms, 48 k-points, with a search for the band edges over many further k-points): 5.2 min on 16 vCPUs (Intel Xeon)."]}}